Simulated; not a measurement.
{"formula": "SrFeN2", "space_group": "P-1", "property": "refractive index and optical absorption", "method": {"name": "r²SCAN by independent particles, moved to HSE06's gap, without excitons, local fields, phonons or spin–orbit coupling", "program": "dft", "known_error": "We have no test on magnets, and in our tests on 54 other crystals with direct gaps over 1.2 eV, it missed the refractive index measured below the gap by 3% on average."}, "notes": ["HSE06 can open a false gap in a magnetic chalcogenide, pnictide or intermetallic compound of V, Cr, Fe, Co or Ni that is really a metal, or make a real gap far too wide: in one of our tests three times the measured one.", "The onsets share the error of HSE06's gap. In our tests on 44 magnetic insulators of 3d metals, HSE06 missed the measured gap, mostly an edge of absorption, by 0.7 eV on average, and was usually too wide.", "The remaining notes are on the crystal's structure and ground state.", "r²SCAN can choose the wrong magnetic order, or give one to a crystal that really has none."], "caution": "Some of these results are doubtful; see the notes after them.", "values": {"refractive_index_at_long_wavelengths": 3.48, "electronic_permittivity": 12.1, "refractive_index_at_589_nm": 3.01, "refractive_index_at_589_nm_by_polarisation": {"at 19° from a": 2.71, "at 35° from b": 2.75, "at 14° from c": 3.77}, "birefringence_at_long_wavelengths": 0.925, "birefringence_at_589_nm": 1.064, "abbe_number": null, "onset_of_direct_absorption_at_1_per_μm_eV": 1.1, "onset_above_band_gap_eV": 0.07, "onset_of_direct_absorption_at_10_per_μm_eV": 1.33, "direct_absorption_at_589_nm_per_μm": 43, "efficiency_of_an_ideal_solar_cell_0.5_μm_thick_by_direct_absorption_percent": 29.8}, "structure": {"cell": {"a": 5.58, "b": 6.157, "c": 7.305, "alpha": 91.65, "beta": 90.92, "gamma": 113.63}, "sites": [["Sr", "2i", 0.1738, 0.3403, 0.4412], ["Sr", "2i", 0.3236, 0.6635, 0.9222], ["Fe", "2i", 0.0629, 0.1278, 0.8668], ["Fe", "2i", 0.4394, 0.8879, 0.3557], ["N", "2i", 0.0867, 0.1961, 0.1051], ["N", "2i", 0.096, 0.7209, 0.2527], ["N", "2i", 0.3739, 0.2508, 0.7774], ["N", "2i", 0.4093, 0.7813, 0.5951]], "relaxed_in": "r²SCAN", "starting_structure": "a calculated one, made by putting other elements into a structure from the Materials Project or the Crystallography Open Database and relaxing it with the learned potential PET-OMat"}, "ground_state": {"method": "r²SCAN", "program": "dft", "energy_above_hull_meV_per_atom": 36, "magnetic_order": "antiferromagnetic"}, "notes_on_the_results": {"notes": ["Every transition is moved up by 0.68 eV, which makes the least direct gap 1.10 eV, as in HSE06. The band gap in HSE06 is 1.02 eV, and without phonons nothing is absorbed between the two.", "The transition across r²SCAN's least direct gap is weak: its Kane energy 2|p|²/m is 0.03 eV, as a mean over polarisations. No transition at that point up to 3.0 eV higher has a mean Kane energy of 1 eV.", "The polarisations' onsets lie close together: their spread, from where one reaches 1 per μm to where all do, is 0.04 eV.", "Up to 8 eV, the mean ε₂, smoothed by 0.1 eV, has peaks of 13 at 2.0 eV and 5.6 at 6.7 eV.", "Light of 589 nm lies above the direct gap, so the index there is the real part of a complex one, which we haven't tested and which can change fast with the wavelength. The mean index doesn't rise from 656 nm to 486, where it is 3.80 and 2.77, so it has no Abbe number.", "Sunlight (AM1.5G) offers 47.0 mA/cm² above the band gap of 1.02 eV, of which a film 500 nm thick on a mirror, with no reflection at its front, absorbs 44.2 by direct transitions. With only the radiative loss of a perfect absorber with that gap, a film's efficiency would be 29.8%. That is as uncertain as the absorption near the edge.", "The shift exceeds the gap that it corrects, so the strength of the absorption near the edge is uncertain. Where that absorption is strong, the index is uncertain too, even at long wavelengths. In a magnet one shift for all transitions is crude, and those within an ion's own shell, which colour many such crystals, are missing.", "The remaining notes are on the crystal's structure and ground state.", "The crystal's relaxation began in space group Cmce with 16 atoms in the primitive cell, and didn't keep that symmetry.", "Without a U, the gap in r²SCAN of a compound with moments on an open d shell can be several times too narrow."]}, "run_times": {"this_property": ["HSE06 single point with band energies (32 atoms, 24 k-points, bands at 7 k-points, spin-polarised): 87 s on 32 vCPUs (AMD EPYC).", "r²SCAN single point with independent-particle optics (32 atoms, 96 k-points, 48-point k-mesh for the optics, 322 bands, k·p interpolation between the k-points, spin-polarised): 3.2 min on 16 vCPUs (AMD EPYC).", "r²SCAN single point with independent-particle optics (32 atoms, 96 k-points, 1 k-point for the optics, 117 empty bands, spin-polarised): 94 s on 16 vCPUs (AMD EPYC).", "Together these used 2.0 vCPU-hours."]}}